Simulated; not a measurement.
{"title": "A matched pair for the selective deposition of Mo: MoCl₅, with Hacac as the inhibitor, on Mo(110) and on SiO₂", "precursor": "MoCl₅ [molybdenum pentachloride]", "inhibitor": "Hacac [acetylacetone (enol)]", "co-reactant": "H₂ [hydrogen]", "series": ["Selective deposition: MoCl₅ [molybdenum pentachloride], after Hacac [acetylacetone (enol)], on two surfaces. The first is each member in turn, and the second is amorphous SiO₂ with 4.1 OH per nm²", "Selective deposition: each precursor, after Hacac [acetylacetone (enol)], on two surfaces. The first is bare Mo(110), and the second is amorphous SiO₂ with 4.1 OH per nm²", "Selective deposition: MoCl₅ [molybdenum pentachloride], after each inhibitor, on two surfaces. The first is bare Mo(110), and the second is amorphous SiO₂ with 4.1 OH per nm²", "Selective deposition: MoCl₅ [molybdenum pentachloride], after Hacac [acetylacetone (enol)], on two surfaces. The first is bare Mo(110), and the second is each member in turn"], "method": "Plane-wave PAW DFT, on periodic slabs. Learned potentials quenched any glass and proposed the poses and paths, and r²SCAN+rVV10 refined the lowest, so it gives the structures, bond lengths and charges. The other functionals' energies are single points on those structures, with hybrids only where the slab has a gap. A lower pose or path may exist, and only a few sorts of first reaction were searched. On a layer those were up to three sorts at what is left of the surface, and one attack on the inhibitor.", "known_errors": "Such calculations failed our test of whether they predict a measured selectivity. A kinetic rule, which we fixed beforehand, turned their energies into a call of growth on one surface, on the other, or with no selectivity. It was right for 22 of 50 published cases (44%), where always saying “no selectivity” is right for 25. Of the 25 selective cases it got 6 and had 3 backwards, and it called 9 of the other 25 selective. Where all the functionals agreed it was right for 19 of 38. On 24 further cases it got 11, as does that same guess. This tests the slabs, the energies and that rule together, and says nothing of any one energy's accuracy. The simpler comparisons of rates that are given here weren't tested themselves, and neither they nor the methods' agreement should be read as a forecast of whether or where a film grows. Each surface is one small, ideal patch, which is taken to stay as it is. A rate is that of the most reactive site that was found, however scarce, so a face with few such sites can seem as reactive as one with many. Steps, grain boundaries, dirt, later reactions, the precursor's decomposition in the gas and the growth of nuclei are left out, so a ratio of first steps' rates isn't a film's selectivity. This method's transition states missed our check against measurements: r²SCAN+rVV10 put 18 of 19, mostly of small molecules on silicon and metals, lower against the gas than experiments do, and was off by 0.38 eV on average (76% of their mean size, or 3.7 decades in a rate at 250 °C), and rev-vdW-DF2 by 0.30 eV (59%). A second check judged r²SCAN+rVV10's mean errors by pass marks that we fixed beforehand. Its measurements are mostly of small molecules, and its desorptions mostly of weakly bound ones, near 200 K. The 55 free-energy barriers to desorption from metals were 22% off, mostly too high, which passes, but is no better than guessing one value for all (rev-vdW-DF2 was 30% off, mostly too low, and misses). Without Au and Ag r²SCAN+rVV10's error is 32%, which would miss. The 31 on bare oxides and graphite were 18% off, which passes (rev-vdW-DF2 was 29% off, and misses). The 20 prefactors of desorption were 1.5 decades off, mostly too high, which only just passes, but is no better than guessing one value for all. The 16 free-energy barriers to a first reaction on metals were 26% off, mostly too low, which misses (rev-vdW-DF2 was 26% off, mostly too low, and misses). The 14 free-energy barriers to a layer's decomposition on metals were 51% off, mostly too high, which misses, and is no better than guessing one value for all (rev-vdW-DF2 was 50% off, and misses). The worst was four times too high, in a perfect layer that left its fragments no free site, and 3 more layers gave no value. The 10 chances that a precursor reacts at a collision were 4.2 decades off, too high in 8, which misses, and is no better than guessing one value for all (rev-vdW-DF2 was 4.0 decades off, too high in 8, and misses). About half of those references are our estimates from the dose that saturates a face, whereas the calculation is for its best site. The 12 chances that H₂ or CH₄ reacts at a collision with a metal were 1.6 decades off, too high in 12, which passes (rev-vdW-DF2 was 1.0 decades off, too high in 10, and passes). The 43 full layers' densities were 27% off, which misses. On metals the outcome was right for 42 of 43 molecules that react on heating, and 18 of 27 that leave whole, which misses. Another 5 of its slowest cases hadn't ended. No rate was checked for a precursor of Mo, Ru or Hf, on a native oxide, or for any precursor on a layer. The SiO₂ slab isn't in its lowest form. The values here count from the slab as it was prepared, unless they say otherwise.", "definitions": "Energies are electronic ones, in eV, with no zero-point term. A binding energy, a top and a reaction energy count from the surface and the molecule apart, and are negative where they lie lower. A reaction's top is its highest saddle, or what stands in for one, and its products may lie higher still. Its barrier is that top above the whole molecule's bound state, as it's given. No barrier was searched between that state and the gas or a path's start, so the desorption barrier is taken as the binding's size. A reaction's values are those of the site where its path was followed, and its product may lie lower at another. A table of the fastest reaction's rates takes each method's own fastest at each temperature. But on a layer each reaction's way in from the gas was followed too, and gives the top where it's the harder step. A layer's loss counts from the intact layer, with any co-reactant apart. It's that of one of the better-held molecules, so a weaker one may go sooner, and the last ones later. A method that has no value for it is given r²SCAN+rVV10's in the fates. Those and the uptakes are a freshly dosed layer's, before any co-reactant. A star marks what is bound to the surface, and ·H a molecule or ligand that has taken up a hydrogen.", "rates": {"about": "Rates are by transition-state theory, from each named method's energies on r²SCAN+rVV10's structures, with a value for each temperature. The spread is the range of the methods' logarithms. rev-vdW-DF2 and optB88-vdW are close kin, so their agreement shows little. Gases are ideal, with their translation, rigid rotation, symmetry number and spin. Calculated vibrations are r²SCAN+rVV10's harmonic ones, of the whole molecule and of the surface's light atoms that it engages. A small imaginary one counts as real, and any under 50 cm⁻¹ is raised to that. Vibrations from the clean face are r²SCAN+rVV10's harmonic ones for the same sort of state without the inhibitor, so they leave out any entropy that crowding takes. Estimated vibrations come from a rule of ours, which turns a gas's rigid motions into soft vibrations and is fitted to calculated ones, so their prefactors are only typical ones. On 919 calculated states, most of them outside that fit, it misses the free energy's thermal part by 12% on average (about 13-fold in a rate at 280 °C), and by far more with bulky ligands, so it's shifted to match a like calculated state where there is one. Every site is taken to cover 0.2 nm², to match the calculated one, to ignore its neighbours and to trap each molecule that strikes it while it's empty. Desorption follows from that by detailed balance. “At once” marks a constant over kT/h, about 10¹³ s⁻¹, where this theory fails and no spread is given. A reaction's rate is how fast an unreacted site is converted for good, if that were its only reaction. A product can fall back until its by-product leaves, or until a further step uses it up, which is assumed to take a second. Only the time that a site spends unreacted is counted, so a rate can exceed that step's. A reaction with no barrier, whose product lies below the bound molecule, is taken straight from the gas, with no wait as that molecule, so its rate is an upper limit. A layer's group that leaves as a molecule counts as lost only once it's in the gas. An H atom that splits off an arriving molecule on a metal is assumed not to return. The rate includes the wait for a molecule, so it can't exceed the collisions, and methods that all reach that limit may still differ on the barrier. Tunnelling, other conformers and a weakly bound molecule's free gliding are left out, so the spread isn't the whole error. These are single steps on an ideal face, and not rates of growth.", "celsius": [250, 400, 550], "pressures_Pa": {"precursor": 10, "inhibitor": 100, "co-reactant": 100}}, "surfaces": {"Mo(110)": {"is": "bare Mo(110)", "work_function_eV": {"r²SCAN+rVV10": 4.74}}, "SiO₂": {"is": "amorphous SiO₂ with 4.1 OH per nm²", "note": "This is one patch of 1.5 nm² of one glass, whose sites differ from each other and from other patches'. It has strained small rings, and hollows about 5 Å deep.", "slab's_band_edges_from_the_vacuum_eV": {"r²SCAN+rVV10": {"highest_filled": -8.15, "lowest_empty": -1.93}, "HSE06-D3(BJ)": {"highest_filled": -9.09, "lowest_empty": -1.75}}}}, "precursor_on_the_clean_surfaces": {"Mo(110)": {"cell": "1.12 nm², 64 atoms before the gas, 3×3 k-points and 510 eV", "doubts": ["Some of these results are doubtful; see the notes after them."], "whole_molecule": {"held_by": "4 bonds between its Mo and the face's Mo and 8 bonds between its Cl and the face's Mo", "shortest_distances_Å": {"its Mo to the face's Mo": 2.58, "its Cl to the face's Mo": 2.41}, "its_most_stretched_bond": "Mo–Cl, by 16%", "bader_charge_of_the_bound_molecule_e": -1.8, "binding_energy_eV": {"r²SCAN+rVV10": -6.78, "rev-vdW-DF2": -6.31, "optB88-vdW": -6.23, "spread": "0.55 eV (8%)"}, "vibrations": "calculated", "desorption": {"log10_prefactor_per_second_at_400_C": 17.4, "log10_rate_constant_per_second": {"r²SCAN+rVV10": [-46.6, -32.3, -23.3], "rev-vdW-DF2": [-42.0, -28.8, -20.4], "optB88-vdW": [-41.3, -28.2, -19.9], "spread": [5.3, 4.1, 3.4]}}}, "fastest_reaction_by_r²SCAN+rVV10_at_400_C": {"equation": "MoCl₅ → MoCl₄* + Cl*", "doubts": ["Some of these results are doubtful; see the notes after them."], "sort": "scission of its Mo–Cl bond", "bader_charge_of_the_gas's_atoms_at_its_end_e": -2.19, "reaction_energy_eV": {"r²SCAN+rVV10": -7.56, "rev-vdW-DF2": -6.98, "optB88-vdW": -6.85, "spread": "0.71 eV (9%)"}, "vibrations": "calculated", "notes_on_the_results": {"doubts": ["No barrier was found on the path to its product, so its rate is an upper limit."]}}, "notes_on_the_results": {"doubts": ["The search for poses also met a reacted state (MoCl₅ → MoCl₃* + Cl* + Cl*) at about -7.7 eV in r²SCAN+rVV10, below the bound molecule and every product on the surface that is given. No path to it is given, so the molecule may be held more firmly than these values and rates suggest."]}}, "SiO₂": {"whole_molecule": {"held_by": "1 bond between its Mo and the face's O and 1 hydrogen bond between its Cl and the face's H", "shortest_distances_Å": {"its Mo to the face's O": 2.28, "its Cl to the face's H": 2.11}, "bader_charge_of_the_bound_molecule_e": -0.04, "binding_energy_eV": {"r²SCAN+rVV10": -1.08, "rev-vdW-DF2": -0.9, "optB88-vdW": -1.18, "HSE06-D3(BJ)": -1.15, "spread": "0.28 eV (26%)"}, "vibrations": "calculated", "desorption": {"log10_prefactor_per_second_at_400_C": 17.6, "log10_rate_constant_per_second": {"r²SCAN+rVV10": [8.3, 10.4, 11.7], "rev-vdW-DF2": [10.0, 11.7, 12.8], "optB88-vdW": [7.4, 9.7, 11.1], "HSE06-D3(BJ)": [7.6, 9.9, 11.3], "spread": [2.6, 2.0, 1.7]}}}, "fastest_reaction_by_r²SCAN+rVV10_at_400_C": {"equation": "O–H* + MoCl₅ → O–MoCl₄* + HCl", "doubts": ["Some of these results are doubtful; see the notes after them."], "sort": "exchange of its Cl with the face's O–H", "lengths_at_its_top_Å": {"O–H, parting": 1.83, "H–Cl, forming": 1.31, "Mo–O, forming": 1.96}, "reaction_energy_with_the_by_product_in_the_gas_eV": {"r²SCAN+rVV10": -0.2, "rev-vdW-DF2": -0.15, "optB88-vdW": -0.4, "HSE06-D3(BJ)": -0.35, "spread": "0.25 eV (125%)"}, "the_same_with_the_product_settled_to_a_lower_form_which_the_rates_do_not_use_eV": {"r²SCAN+rVV10": -0.67, "rev-vdW-DF2": -0.5, "optB88-vdW": -0.65, "HSE06-D3(BJ)": -0.72, "spread": "0.22 eV (33%)"}, "desorption_barrier_of_the_by_product_eV": {"r²SCAN+rVV10": 0.34, "rev-vdW-DF2": 0.31, "optB88-vdW": 0.4, "HSE06-D3(BJ)": 0.37, "spread": "0.09 eV (26%)"}, "vibrations": "calculated", "log10_prefactor_per_second_at_400_C": 13.3, "notes_on_the_results": {"doubts": ["Another proposed path, which might be lower, came to nothing in DFT."]}}, "other_reactions": [{"equation": "MoCl₅ → MoCl₄* + Cl*", "no_result": "DFT followed it, but its top, its product or its rate was unsound, so its values are left out. As calculated it wasn't clearly faster than those that are given, though it might be."}]}}, "inhibitor_on_the_clean_surfaces": {"Mo(110)": {"cell": "1.12 nm², 64 atoms before the gas, 3×3 k-points and 540 eV", "whole_molecule": {"held_by": "2 bonds between its O and the face's Mo and 6 bonds between its C and the face's Mo", "shortest_distances_Å": {"its O to the face's Mo": 2.04, "its C to the face's Mo": 2.22}, "its_most_stretched_bond": "C–O, by 10%", "bader_charge_of_the_bound_molecule_e": -1.25, "binding_energy_eV": {"r²SCAN+rVV10": -2.92, "rev-vdW-DF2": -2.55, "optB88-vdW": -2.43, "spread": "0.49 eV (17%)"}, "vibrations": "calculated", "desorption": {"log10_prefactor_per_second_at_400_C": 20.0, "log10_rate_constant_per_second": {"r²SCAN+rVV10": [-8.1, -1.8, 2.1], "rev-vdW-DF2": [-4.5, 1.0, 4.4], "optB88-vdW": [-3.3, 1.9, 5.2], "spread": [4.8, 3.7, 3.1]}}}, "fastest_reaction_by_r²SCAN+rVV10_at_400_C": {"equation": "Hacac → C₅H₇O₂* + H*, by C–H scission", "doubts": ["Some of these results are doubtful; see the notes after them."], "sort": "scission of one of its C–H bonds", "lengths_at_its_top_Å": {"C–H, parting": 1.49}, "bader_charge_of_the_gas's_atoms_at_its_end_e": -1.76, "vibrations": "calculated", "log10_prefactor_per_second_at_400_C": 13.3, "notes_on_the_results": {"doubts": ["Its reaction energy is that of a lower form of the product, to which no way was calculated."]}}, "other_reactions": [{"equation": "Hacac → acac* + H*, by O–H scission"}]}, "SiO₂": {"whole_molecule": {"held_by": "1 hydrogen bond between its O and the face's H", "shortest_distances_Å": {"its O to the face's H": 1.67}, "bader_charge_of_the_bound_molecule_e": 0.05, "binding_energy_eV": {"r²SCAN+rVV10": -1.15, "rev-vdW-DF2": -1.07, "optB88-vdW": -1.32, "HSE06-D3(BJ)": -1.18, "ωB97M-V": -1.15, "spread": "0.25 eV (22%)"}, "vibrations": "calculated", "desorption": {"log10_prefactor_per_second_at_400_C": 17.9, "log10_rate_constant_per_second": {"r²SCAN+rVV10": [7.9, 10.2, 11.5], "rev-vdW-DF2": [8.7, 10.8, 12.1], "optB88-vdW": [6.3, 8.9, 10.5], "HSE06-D3(BJ)": [7.6, 9.9, 11.4], "ωB97M-V": [7.9, 10.2, 11.6], "spread": [2.4, 1.9, 1.6]}}}, "fastest_reaction_by_r²SCAN+rVV10_at_400_C": {"equation": "OH* + Hacac → acac* + H₂O", "doubts": ["Some of these results are doubtful; see the notes after them."], "sort": "condensation of its O–H with the face's O–H group", "lengths_at_its_top_Å": {"O–H, parting": 1.37, "Si–O, parting": 1.82, "H–O, forming": 1.07, "Si–O, forming": 1.77}, "desorption_barrier_of_the_by_product_eV": {"r²SCAN+rVV10": 0.53, "rev-vdW-DF2": 0.36, "optB88-vdW": 0.45, "HSE06-D3(BJ)": 0.33, "ωB97M-V": 0.49, "spread": "0.20 eV (38%)"}, "vibrations": "calculated", "log10_prefactor_per_second_at_400_C": 11.8, "notes_on_the_results": {"doubts": ["A stretch of its way has no located saddle, and a higher one may lie there."]}}, "other_reactions": [{"equation": "Hacac → acac* + H*, by O–H scission, opening one of the face's Si–O bonds", "notes_on_the_results": {"doubts": ["At 400 °C its product mostly falls back."]}}]}}, "inhibitor_layers": {"Mo(110)": {"form": "a layer of C₅H₇O₂ from Hacac, held by C–Mo and O–Mo bonds (Hacac → C₅H₇O₂* + ½ H₂)", "height_Å": 4.3, "bonds_to_the_face": {"C–Mo": {"for_each_molecule": 4.0, "mean_Å": 2.37}, "O–Mo": {"for_each_molecule": 4.6, "mean_Å": 2.19}}, "share_of_the_face_hidden_from_above": 0.97, "widest_opening_from_above_Å": 0.9, "widest_opening_with_one_missing_Å": 2.8, "energy_of_adding_the_first_eV": {"r²SCAN+rVV10": -3.29, "rev-vdW-DF2": -3.01, "optB88-vdW": -2.99, "spread": "0.30 eV (9%)"}, "loss_by_H₂": {"equation": "C₅H₇O₂* + H₂ → Hacac + H*", "doubts": ["Some of these results are doubtful; see the notes after them."], "reaction_energy_with_the_by_product_in_the_gas_eV": {"r²SCAN+rVV10": 1.3, "rev-vdW-DF2": 1.06, "optB88-vdW": 1.21, "spread": "0.24 eV (18%)"}, "vibrations": "calculated", "log10_rate_per_molecule_per_second": {"rev-vdW-DF2": [-3.8, -2.2, -1.1], "optB88-vdW": [-4.4, -2.6]}, "notes_on_the_results": {"doubts": ["The layer is crowded, in that its weakest molecule gains 2.1 eV less than a lone one in r²SCAN+rVV10. Any one molecule's loss can relieve that, so a fast loss may only thin the layer."]}}}, "SiO₂": {"doubts": ["Some of these results are doubtful; see the notes after them."], "molecules_in_the_cell": 1, "molecules_per_nm2": 0.7, "height_Å": 4.3, "bonds_to_the_face": {"O–Si": {"for_each_molecule": 2.0, "mean_Å": 1.82}}, "hydrogen_bonds": {"the face's O–H to its O": {"for_each_molecule": 1.0, "mean_Å": 1.97}}, "share_of_the_face_hidden_from_above": 0.24, "widest_opening_from_above_Å": 8.0, "face's_protons_left_in_the_cell": {"O–H": 7}, "energy_of_adding_the_first_eV": {"r²SCAN+rVV10": -1.19, "rev-vdW-DF2": -1.0, "optB88-vdW": -1.19, "HSE06-D3(BJ)": -1.16, "ωB97M-V": -1.25, "spread": "0.25 eV (21%)"}, "notes_on_the_results": {"doubts": ["By r²SCAN+rVV10 this form wouldn't be taken up in 100 s at 100 Pa and then stay for a second, between 100 and 300 °C, so the layer may not form.", "The layer that we call full hides 24% of the face, not counting the face's own groups, and has an opening 8.0 Å wide. One more molecule can be added, and only our criterion on its energy stops the layer there."]}}}, "precursor_on_a_full_layer": {"Mo(110)": {"doubts": ["Some of these results are doubtful; see the notes after them."], "whole_molecule": {"held_by": "the charge that it has traded with the surface, with no bond or hydrogen bond, going by distances", "shortest_distances_Å": {"its Mo to an inhibitor's H": 2.91}, "height_of_its_Mo_above_the_undisturbed_layer's_highest_heavy_atom_Å": 2.5, "bader_charge_of_the_bound_molecule_e": -0.86, "binding_energy_eV": {"r²SCAN+rVV10": -1.92, "rev-vdW-DF2": -1.47, "optB88-vdW": -1.7, "spread": "0.45 eV (23%)"}, "vibrations": "estimated", "desorption": {"log10_prefactor_per_second_at_400_C": 16.8, "log10_rate_constant_per_second": {"r²SCAN+rVV10": [-0.3, 3.5, 5.9], "rev-vdW-DF2": [4.0, 6.9, 8.7], "optB88-vdW": [1.8, 5.2, 7.3], "spread": [4.3, 3.4, 2.8]}}}, "note_on_the_rates": "They take the molecule to wait as the bound ion, whose coverage isn't known. An empty site's rate, which is an upper limit, has a log10 of -2.4 at 400 °C in r²SCAN+rVV10.", "notes_on_the_results": {"doubts": ["The bound precursor is partly or wholly an ion, with no bond to the face or the layer. Such ions repel, so this binding holds only for about one to a cell, and doesn't show that they would fill the sites. No hybrid checked that transfer of charge, which semilocal functionals tend to overstate."]}}, "SiO₂": "It wasn't calculated, since this layer isn't shown to stay at any of these temperatures, by any of the methods."}, "precursor_on_a_layer_with_one_molecule_missing": {"Mo(110)": {"not_searched": ["No further reaction was searched, since in the learned potential the precursor reacts freely with the face itself."], "whole_molecule": {"held_by": "bonding of its Cl to the face's Mo and bonding of its Mo to an inhibitor's O", "shortest_distances_Å": {"its Cl to the face's Mo": 2.42}, "height_of_its_Mo_above_the_undisturbed_layer's_highest_heavy_atom_Å": 0.4, "bader_charge_of_the_bound_molecule_e": -1.38, "binding_energy_eV": {"r²SCAN+rVV10": -3.76, "rev-vdW-DF2": -2.92, "optB88-vdW": -3.13, "spread": "0.84 eV (22%)"}, "vibrations": "estimated", "desorption": {"log10_prefactor_per_second_at_400_C": 18.1, "log10_rate_constant_per_second": {"r²SCAN+rVV10": [-16.9, -9.0, -4.1], "rev-vdW-DF2": [-8.8, -2.8, 1.0], "optB88-vdW": [-10.8, -4.3, -0.3], "spread": [8.1, 6.2, 5.1]}}}, "fastest_reaction_by_r²SCAN+rVV10_at_400_C": {"equation": "MoCl₅ → MoCl₄* + Cl*", "doubts": ["Some of these results are doubtful; see the notes after them."], "sort": "scission of its Mo–Cl bond", "lengths_at_its_top_Å": {"Mo–Cl, parting": 3.25}, "reaction_energy_eV": {"r²SCAN+rVV10": -3.27, "rev-vdW-DF2": -2.59, "optB88-vdW": -2.67, "spread": "0.68 eV (21%)"}, "vibrations": "from the clean face and estimated", "log10_prefactor_per_second_at_400_C": 13.2, "notes_on_the_results": {"doubts": ["By r²SCAN+rVV10 at 400 °C its product mostly falls back, so its rate rests on the assumed further step, and would be higher if that is quicker, as when its parts move apart on the metal or one of them desorbs.", "Its saddle wasn't followed down to the reactants and the products."]}}}, "SiO₂": "It wasn't calculated, since this layer isn't shown to stay at any of these temperatures, by any of the methods."}, "comparison": {"about": "These are calculated steps on ideal slabs, and no forecast of whether or where a film grows, even where the methods agree. A rule that we built on such steps called 22 of 50 published cases of selective deposition rightly (44%), where always saying “no selectivity” gets 25. What follows comes from the same states as the rates above. The precursor's uptake is how often an empty site gains it for at least a second. Where the bound molecule stays that long, every collision is assumed to count, less any that a calculated saddle before that state turns back. Otherwise it's the collisions times the chance of its likeliest reaction that leaves its central atom there. It has a range where a product can fall back or carry that atom off, or where the whole molecule, if it ignored its neighbours, would fill most sites but leaves within a second, as the further step that uses that state up takes a second or no time. Where r²SCAN+rVV10 has a by-product leave within that second, its calculated exit is the further step, and gives no range. By our own criterion the inhibitor stays where a lone molecule takes the layer's form within 100 s at 100 Pa, and then can't return to the gas within a second. A form that loses an H to a metal, or an acidic one to a bare metallic nitride's N or a metal's adsorbed O (whose hop to the metal is assumed), stays instead unless it's over 0.2 eV uphill in free energy, with that H adsorbed or gone as H₂ at 0.1 Pa, and always where we lack the H's energy. The layer is then taken to be complete, unless heat removes one of its molecules, or takes one over the top of a scission on a metal (other than a β hydrogen's), within a second, which may only thin it, and the precursor then has no rate. Nor has it where a form that wouldn't last crosses such a top, or loses one of two fragments other than H, sooner than it returns to the gas. Otherwise, where no form stays the surface is taken to be clean, though a few molecules may still break there, and where only another form does, whose layer wasn't calculated, the precursor has no rate. A layer is full by our own cut-off on what a further molecule gains, and a missing molecule's site is as it was before the inhibitor came. Further bonds, cross-links and reactions of a molecule's leftover ligands are left out, and only a few sorts of loss were searched. A form that has given off a by-product is assumed not to return, though on a hydroxylated oxide it might, by taking a neighbouring OH's proton.", "the_inhibitor's_fate": {"Mo(110)": {"note": "These leave out its decomposition, which has no calculated rate.", "r²SCAN+rVV10": ["stays unless it decomposes", "stays unless it decomposes", "stays unless it decomposes"], "rev-vdW-DF2": ["stays unless it decomposes", "stays unless it decomposes", "stays but may not fill its layer"], "optB88-vdW": ["stays unless it decomposes", "stays unless it decomposes", "stays unless it decomposes"]}, "SiO₂": {"r²SCAN+rVV10": ["doesn't stay", "doesn't stay", "doesn't stay"], "rev-vdW-DF2": ["doesn't stay", "doesn't stay", "doesn't stay"], "optB88-vdW": ["doesn't stay", "doesn't stay", "doesn't stay"], "HSE06-D3(BJ)": ["doesn't stay", "doesn't stay", "doesn't stay"], "ωB97M-V": ["reacts too slowly to stay", "doesn't stay", "doesn't stay"]}}, "log10_of_the_precursor's_uptake_on_Mo(110)_over_that_on_SiO₂": {"without the inhibitor": {"r²SCAN+rVV10": [1.0, 1.8, 2.2], "rev-vdW-DF2": [2.0, 2.5, 2.8], "optB88-vdW": [0.0, 0.4, 1.0], "spread": [2.0, 2.1, 1.8]}}, "at_400_C": {"without the inhibitor": "By r²SCAN+rVV10, on Mo(110) the precursor binds by 6.8 eV and stays, and is assumed to be taken up at every collision, which is an upper limit, as any barrier on its way in is left out. On SiO₂ the precursor is taken up by reacting (O–H* + MoCl₅ → O–MoCl₄* + HCl), at about 10^2 s⁻¹. On SiO₂ that reaction may have an easier way than the one that is given, so the rate may be too low. Its calculated uptake is at least tenfold faster on Mo(110) by r²SCAN+rVV10 and rev-vdW-DF2, but within tenfold on the two by optB88-vdW. It's over 1 s⁻¹ on both by all 3 methods."}}, "run_times": {"about": "Measured hours of all the calculations that this pair draws on, most of which other records share. A card is a GPU.", "programs": ["dft", "dft", "PET-MAD-S 1.6.0", "simple-dftd3 1.7"], "r²SCAN+rVV10": {"core_hours": 1200.54}, "rev-vdW-DF2": {"core_hours": 114.56}, "optB88-vdW": {"core_hours": 112.12}, "HSE06-D3(BJ)": {"core_hours": 1.52, "card_hours": 0.11}, "ωB97M-V": {"core_hours": 0.38, "card_hours": 0.12}, "searches, and other runs": {"core_hours": 393.29, "card_hours": 0.21}}}